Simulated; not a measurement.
{"formula": "WCl6", "space_group": "P-3m1", "property": "relaxed structure and formation energy", "method": {"name": "r²SCAN+rVV10", "program": "dft", "known_error": "On crystals of molecules or chains in our tests, it missed measured formation enthalpies by 0.07 eV per atom and volumes by 3% on average."}, "notes": ["A learned potential took the relaxation's first steps, and DFT finished it. No distortion of lower symmetry was looked for, except any that an order of spins or orbitals brings, so the crystal may be unstable against one.", "The values with spin–orbit coupling rest on a further run, with no atom moved. All the others leave it out.", "The hull is built from a list of measured and predicted phases of these elements, in the same method. Most of those were relaxed by a learned potential and then loosely by DFT, which in a few left the potential's cell as it was.", "Without a U, a chloride of W may be bound much too strongly: in our one test, r²SCAN+rVV10 made the formation energy of WCl₅ 25% more negative than its measured enthalpy (NIST-JANAF tables).", "In our tests the cohesive energies of 22 transition metals missed by 0.4 eV per atom on average, and a compound carries its elements' errors in proportion.", "The cohesive energy is relative to free atoms, and not to free molecules.", "A label such as W1 counts that element's sites, in the structure's order.", "The formation energy is relative to bcc W and Cl₂ molecules."], "caution": "Some of these results are doubtful; see the notes after them.", "structure": {"cell": {"a": 10.423, "c": 5.618}, "sites": [["W", "1a", 0, 0, 0], ["W", "2d", "1/3", "2/3", 0.4877], ["Cl", "6i", 0.1037, 0.8963, 0.2353], ["Cl", "6i", 0.2297, 0.7703, 0.7234], ["Cl", "6i", 0.437, 0.563, 0.2521]], "relaxed_in": "r²SCAN+rVV10", "before_relaxation": {"source": "a calculated one from the Materials Project", "space_group": "P-3m1", "cell": {"a": 10.736, "c": 5.821}, "sites": [["W", "1a", 0, 0, 0], ["W", "2d", "1/3", "2/3", 0.4703], ["Cl", "6i", 0.1008, 0.8992, 0.2271], ["Cl", "6i", 0.2326, 0.7674, 0.6979], ["Cl", "6i", 0.434, 0.566, 0.2425]]}}, "values": {"formation_energy_eV_per_atom": -1.119, "energy_above_hull_meV_per_atom": 0, "cohesive_energy_eV_per_atom": 3.44, "band_gap_eV": 1.66, "gap_is_direct": true, "least_direct_gap_eV": 1.66, "density_g_per_cm3": 3.74, "volume_Å3_per_atom": 25.17, "magnetic_order": "none", "formation_energy_with_spin_orbit_eV_per_atom": -1.112, "band_gap_with_spin_orbit_eV": 1.6, "least_direct_gap_with_spin_orbit_eV": 1.6, "dimensions_of_bonding": 0, "is_polar": false, "nearest_neighbours_Å": {"W–Cl": 2.29}, "neighbours": {"W1": "6 Cl at 2.29 Å [WCl₆ octahedron]", "W2": "6 Cl at 2.29 Å [WCl₆ octahedron]", "Cl1": "1 W at 2.29 Å", "Cl2": "1 W at 2.29 Å", "Cl3": "1 W at 2.29 Å"}, "lowest_mixture_of_other_formulas": [{"formula": "WCl5", "space_group": "P-1", "share_of_atoms": 0.857, "formation_energy_eV_per_atom": -1.11, "structure_is_by_analogy": true}, {"formula": "Cl2", "space_group": "Cmce", "share_of_atoms": 0.143, "formation_energy_eV_per_atom": -0.207, "structure_is_from": "the Materials Project"}], "energy_above_that_mixture_meV_per_atom": -138}, "measured": ["Measured: density 3.52 g/cm³.", "Measured on WCl6 (R-3): formation enthalpy -602.5 kJ/mol (298 K).", "Measured on WCl6 (R-3): formation enthalpy -593.7 kJ/mol (298.15 K).", "Measured on WCl6 (R-3): volume 25.50 Å³/atom (diffraction)."], "notes_on_the_results": {"notes": ["The strongest bonds, judged by their lengths, form separate WCl₆ groups, and the shortest contact between those is Cl–Cl at 3.51 Å.", "Another structure of this formula, a measured one (COD 1537510) in space group R-3, is level with the crystal, and has nearly the same volume.", "No moments survive from a start with parallel spins.", "The band gap is direct, at Γ.", "In our tests on crystals of molecules, so narrow a gap in r²SCAN+rVV10 was typically 25 to 40% narrower than HSE06's."]}, "run_times": {"relaxation_and_ground_state": ["r²SCAN+rVV10 single point (21 atoms, 36 k-points, spin-polarised): 25 s on 16 vCPUs (Intel Xeon).", "r²SCAN+rVV10 single point (21 atoms, 16 k-points): 17 s on 4 vCPUs (Intel Xeon).", "r²SCAN+rVV10 relaxation, 2 runs (21 atoms): 22 s (84 k-points, 2 steps) and 61 s (36 k-points, 9 steps) on 16 vCPUs (Intel Xeon).", "r²SCAN+rVV10 single point with band energies (21 atoms, 36 k-points, bands at 33 k-points): 13 s on 16 vCPUs (Intel Xeon).", "r²SCAN+rVV10 single point with band energies (21 atoms, 36 k-points, bands at 4 k-points): 24 s on 4 vCPUs (Intel Xeon).", "r²SCAN+rVV10+SOC single point with band energies (21 atoms, 16 k-points, bands at 9 k-points): 67 s on 16 vCPUs (Intel Xeon).", "Together these used 53 vCPU-minutes."]}}